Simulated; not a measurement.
{"formula": "Rb2Pd3S4", "space_group": "Fddd", "property": "electric field gradients and quadrupole couplings", "method": {"name": "r²SCAN", "program": "dft", "known_error": "In our tests on 74 crystals, 83 quadrupole couplings of various elements lay typically 10% from the measured ones, and within 25% four times in five, though small ones can be far off."}, "notes": ["The gradients are for atoms at rest. Vzz is the tensor's principal value of largest size. A coupling is the size of eQVzz/h, for the isotope's tabulated quadrupole moment Q (Stone, IAEA, INDC(NDS)-0833, 2021). A site's number counts its element's sites in the structure's order.", "The remaining notes are on the crystal's structure and ground state.", "The gap in r²SCAN is typically 20 to 30% too narrow, by our tests."], "caution": "Some of these results are doubtful; see the notes after them.", "structure": {"origin_choice": 2, "cell": {"a": 6.156, "b": 10.805, "c": 27.037}, "sites": [["Rb", "16g", 0.125, 0.125, 0.5459], ["Pd", "8a", 0.125, 0.125, 0.125], ["Pd", "16g", 0.125, 0.125, 0.3745], ["S", "32h", 0.1215, 0.2909, 0.0682]], "relaxed_in": "r²SCAN", "starting_structure": "a calculated one from the Materials Project"}, "values": {"sites": {"Rb": {"Vzz_1e21_V_per_m2": -2.67, "asymmetry": 0.1, "Vzz_axis": "towards a neighbouring S", "isotope": "87Rb", "quadrupole_coupling_size_MHz": 8.61, "highest_NQR_line_MHz": 4.31}, "Pd1": {"Vzz_1e21_V_per_m2": null}, "Pd2": {"Vzz_1e21_V_per_m2": null}, "S": {"Vzz_1e21_V_per_m2": -1.74, "asymmetry": 0.65, "isotope": "33S", "quadrupole_coupling_size_MHz": 2.92, "highest_NQR_line_MHz": 1.56}}}, "ground_state": {"method": "r²SCAN", "program": "dft", "energy_above_hull_meV_per_atom": 0, "magnetic_order": "none"}, "notes_on_the_results": {"notes": ["In 10²¹ V/m², Vzz comes out as +5.24 (asymmetry 0.69) at Pd1 and +5.09 (asymmetry 0.54) at Pd2. That isn't given as a value, since it's what is left of large parts that cancel, on which our codes have disagreed.", "Among the atoms of Rb, Vzz lies along 2 different directions."]}, "run_times": {"this_property": ["r²SCAN single point with electric field gradients (18 atoms, 96 k-points): 24 s on 4 vCPUs (AMD EPYC)."]}}